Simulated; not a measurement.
{"formula": "NiPt2F11", "space_group": "Ibam", "property": "relaxed structure and formation energy", "method": {"name": "r²SCAN+U+rVV10 (U = 2.4 eV on Ni)", "program": "our DFT code", "known_error": "On oxides and halides with a U in our tests, it missed measured formation enthalpies by 0.03 eV per atom and volumes by 2% on average; but in 131 F-rich crystals, r²SCAN+rVV10, mostly without a U, made every volume smaller than the measured one, by 6% on average. Its competing phases and elements may have used any of our builds. Put on one zero, their energies agreed within 0.13 meV per atom in nine of ten, but about one magnetic run in fifty ended in another state."}, "notes": ["DFT took every step of the relaxation. No distortion of lower symmetry was looked for, except any that an order of spins or orbitals brings, so the crystal may be unstable against one.", "The values with spin–orbit coupling rest on a further run, with no atom moved and the spins started along c. All the others leave it out. In our tests on six compounds, our DFT code and VASP differed by 0.01 eV per atom on average in the coupling's effect on the formation energy.", "The hull is built from a list of measured and predicted phases of these elements, in the same method. Most of those were relaxed by a learned potential and then loosely by DFT, which in a few left the potential's cell as it was.", "The energies of the metals with a U, and of O₂, F₂ and Cl₂, each have a shift that is fitted to measured formation enthalpies.", "In our tests on fluorides of Cr and Co, the method favoured the metal's higher valence by about 0.2 eV per metal atom, which bears on the energy above the hull.", "The states at the Fermi level are averaged over about 0.1 eV.", "A label such as F1 counts that element's sites, in the structure's order.", "The formation energy is relative to Ni's fitted energy, fcc Pt and F₂'s fitted energy.", "Our list of phases has no other structure of this formula, so none was compared.", "r²SCAN+U+rVV10 can choose the wrong magnetic order, or give one to a crystal that really has none."], "caution": "Some of these results are doubtful; see the notes after them.", "structure": {"cell": {"a": 8.341, "b": 8.86, "c": 9.875}, "sites": [["Ni", "4a", 0, 0, 0.25], ["Pt", "8j", 0.1789, 0.3469, 0], ["F", "4d", 0.5, 0, 0], ["F", "8j", 0.1706, 0.6965, 0], ["F", "16k", 0.0715, 0.2378, 0.1395], ["F", "16k", 0.1954, 0.0431, 0.3661]], "relaxed_in": "r²SCAN+U+rVV10 (U = 2.4 eV on Ni)", "before_relaxation": {"source": "a calculated one from the Alexandria database", "space_group": "Ibam", "cell": {"a": 8.407, "b": 9.499, "c": 10.223}, "sites": [["Ni", "4a", 0, 0, 0.25], ["Pt", "8j", 0.1882, 0.36, 0], ["F", "4d", 0.5, 0, 0], ["F", "8j", 0.1613, 0.7143, 0], ["F", "16k", 0.0827, 0.2612, 0.1388], ["F", "16k", 0.1843, 0.0351, 0.3668]]}}, "values": {"formation_energy_eV_per_atom": -1.452, "energy_above_hull_meV_per_atom": 161, "band_gap_eV": 0.0, "states_at_fermi_level_per_eV_per_atom": 0.64, "unenhanced_sommerfeld_coefficient_mJ_per_K2_per_mol_of_atoms": 1.51, "density_g_per_cm3": 5.99, "volume_Å3_per_atom": 13.03, "magnetic_order": "ferromagnetic", "kind_of_order_is_decided_in_this_method": false, "net_moment_μB_per_formula_unit": 3.0, "formation_energy_with_spin_orbit_eV_per_atom": -1.49, "band_gap_with_spin_orbit_eV": 0.0, "states_at_fermi_level_with_spin_orbit_per_eV_per_atom": 0.53, "dimensions_of_bonding": 2, "is_polar": false, "nearest_neighbours_Å": {"Pt–F": 1.83, "Ni–F": 2.03}, "neighbours": {"Ni": "8 F (4 at 2.03 and 4 at 2.45 Å)", "Pt": "6 F at 1.83 to 2.02 Å [PtF₆ octahedron, uneven bonds, angles 85 to 94°]", "F1": "2 Pt at 2.02 Å (180° apart)", "F2": "1 Pt at 1.83 Å", "F3": "1 Pt at 1.91 Å and 1 Ni at 2.45 Å (Pt–F–Ni 151°)", "F4": "1 Pt at 1.95 Å and 1 Ni at 2.03 Å (Pt–F–Ni 155°)"}, "shortest_distances_of_other_pairs_Å": {"Ni–Pt": 3.89}, "lowest_mixture_of_other_formulas": [{"formula": "NiPtF6", "space_group": "R-3", "share_of_atoms": 0.571, "formation_energy_eV_per_atom": -1.838, "structure_is_from": "the Materials Project"}, {"formula": "PtF6", "space_group": "Pnma", "share_of_atoms": 0.25, "formation_energy_eV_per_atom": -1.225, "structure_is_from": "the Materials Project"}, {"formula": "PtF4", "space_group": "Fdd2", "share_of_atoms": 0.179, "formation_energy_eV_per_atom": -1.435, "structure_is_from": "the Materials Project"}], "energy_above_that_mixture_meV_per_atom": 161, "lower_form_from_a_second_start": {"space_group": "C2", "cell": {"a": 11.368, "b": 7.868, "c": 10.095, "beta": 119.58}, "sites": [["Ni", "2a", 0, 0, 0], ["Ni", "2b", 0, 0.0036, 0.5], ["Pt", "4c", 0.0739, 0.708, 0.835], ["Pt", "4c", 0.0961, 0.2784, 0.3484], ["F", "4c", 0.0143, 0.8109, 0.6366], ["F", "4c", 0.0329, 0.1831, 0.1448], ["F", "4c", 0.0492, 0.51, 0.2583], ["F", "4c", 0.0684, 0.1895, 0.6622], ["F", "4c", 0.0751, 0.8261, 0.1612], ["F", "4c", 0.1271, 0.6019, 0.0218], ["F", "4c", 0.1488, 0.3827, 0.5354], ["F", "4c", 0.1577, 0.0671, 0.4531], ["F", "4c", 0.1646, 0.9104, 0.9379], ["F", "4c", 0.2173, 0.6007, 0.8249], ["F", "4c", 0.2403, 0.8367, 0.6444]]}}, "notes_on_the_results": {"notes": ["Through its 8 F, Ni shares corners with 8 Pt. Through its 6 F, Pt shares corners with 4 Ni and 1 Pt (Pt–F–Pt 180°).", "The strongest bonds, judged by their lengths, form layers, and the shortest contact between those is F–F at 2.25 Å. The longer bonds between the layers, of which the shortest is Ni–F at 2.45 Å, would make it count as three-dimensional if all were about 0.1 Å shorter, so calling it layered says little about how firmly the layers hold.", "Started from a learned potential's guess instead, DFT relaxes the crystal into another form, with space group C2 and 14.02 Å³ per atom, which is 55 meV per atom lower, and which the energy above the hull doesn't count. That form is ferromagnetic, with moments of up to 1.76 μB within atomic spheres.", "Neighbours in that form: Ni1 has 6 F (2 at 1.95, 2 at 1.97 and 2 at 2.36 Å). Ni2 has 6 F (2 at 2.00, 2 at 2.04 and 2 at 2.13 Å). Pt1 and Pt2 have 6 F at 1.87 to 1.99 Å [PtF₆ octahedron, angles 78 to 106°]. F1, F2, F4, F5 and F8 have 1 Pt at 1.91 to 1.96 Å and 1 Ni at 1.95 to 2.13 Å (Pt–F–Ni 102 to 155°). F3 has 2 Pt at 1.99 Å (154° apart). F6, F7, F10 and F11 have 1 Pt at 1.87 to 1.88 Å. F9 has 1 Pt at 1.90 Å and 1 Ni at 2.36 Å (Pt–F–Ni 96°). The shortest Ni–Pt distance is 3.14 Å and Pt–Pt 3.88 Å.", "In that form the strongest bonds, judged by their lengths, form layers, and the shortest contact between those is F–F at 2.47 Å.", "The other values and the later notes are of the crystal, and not of that form.", "The magnetic order is undecided, since the lowest states are too close to rank with confidence.", "Occupations of the d shells' natural orbitals, out of 1 for each spin, with U = 2.4 eV on Ni: Ni, majority 1.00 × 3, 0.99 × 2 and minority 1.00 × 3, 0.08, 0.04.", "The electrons with a U may settle in several states, and this is the lowest that a search found in this cell.", "Its Fermi level lies about 0.2 eV below a gap of about 1.8 eV, with 2 holes between them for every 28 atoms.", "The crystal comes out as a metal with its U, which suits insulators: a U favours moments, and an order of charges or orbitals that would open a gap can be missed."]}, "run_times": {"relaxation_and_ground_state": ["The learned potential PET-OMat, first guess at the structure, which DFT may not use (28 atoms): 17 s on 4 vCPUs (AMD EPYC).", "Our DFT code, r²SCAN+U+rVV10 single point, 97 runs: from 10 s (28 atoms, 96 k-points, light settings) to 3.0 min (56 atoms, 48 k-points, spin-polarised, light settings) on 16 vCPUs (AMD EPYC), summing to 51 min.", "Our DFT code, r²SCAN+U+rVV10 single point, 2 runs (28 atoms, 16 k-points, spin-polarised, light settings): 17 to 19 s each on 4 vCPUs (AMD EPYC).", "Our DFT code, r²SCAN+U+rVV10 search for the lowest filling of the orbitals, 5 runs (28 atoms, spin-polarised, light settings): from 41 s to 27 min (both of those: 2×2×2 k-mesh) on 4 vCPUs (AMD EPYC), summing to 51 min.", "Our DFT code, r²SCAN+U+rVV10 relaxation, 27 runs (spin-polarised): from 19 s (28 atoms, 45 k-points, 2 steps) to 9.4 min (56 atoms, 128 k-points, 15 steps) on 16 vCPUs (AMD EPYC), summing to 63 min.", "Our DFT code, r²SCAN+U+rVV10 single point (28 atoms, 3×3×3 k-mesh, spin-polarised): 29 s on 16 vCPUs (AMD EPYC).", "Our DFT code, r²SCAN+U+rVV10 single point with band energies, 2 runs (28 atoms, 256 k-points, spin-polarised): 39 s (bands at 4 k-points) and 76 s (bands at 153 k-points) on 16 vCPUs (AMD EPYC).", "Our DFT code, r²SCAN+U+rVV10 single point with density of states (28 atoms, 4×4×4 k-mesh, 8×8×8 k-mesh for the density of states, spin-polarised): 34 s on 16 vCPUs (AMD EPYC).", "Our DFT code, r²SCAN+U+rVV10+SOC single point with density of states (28 atoms, 4×4×4 k-mesh, 8×8×8 k-mesh for the density of states): 1.9 min on 16 vCPUs (AMD EPYC).", "Together these used 35 vCPU-hours."]}}